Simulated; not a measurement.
{"formula": "ZrTi2Ru", "space_group": "Immm", "property": "electric field gradients and quadrupole couplings", "method": {"name": "r²SCAN", "program": "dft", "known_error": "In our tests on 74 crystals, 83 quadrupole couplings of various elements lay typically 10% from the measured ones, and within 25% four times in five, though small ones can be far off."}, "notes": ["The gradients are for atoms at rest. Vzz is the tensor's principal value of largest size. A coupling is the size of eQVzz/h, for the isotope's tabulated quadrupole moment Q (Stone, IAEA, INDC(NDS)-0833, 2021)."], "caution": "Some of these results are doubtful; see the notes after them.", "structure": {"cell": {"a": 3.163, "b": 4.644, "c": 9.387}, "sites": [["Zr", "2a", 0, 0, 0], ["Ti", "4j", 0.5, 0, 0.2758], ["Ru", "2c", 0.5, 0.5, 0]], "relaxed_in": "r²SCAN", "starting_structure": "a calculated one from the Alexandria database"}, "values": {"sites": {"Zr": {"Vzz_1e21_V_per_m2": -7.18, "asymmetry": 0.49, "isotope": "91Zr", "quadrupole_coupling_size_MHz": 30.5, "highest_NQR_line_MHz": 8.78}, "Ti": {"Vzz_1e21_V_per_m2": 2.36, "asymmetry": 0.29, "Vzz_axis": "along b", "isotope": "49Ti", "quadrupole_coupling_size_MHz": 14.1, "highest_NQR_line_MHz": 3.0}, "Ru": {"Vzz_1e21_V_per_m2": 2.09, "asymmetry": 0.3, "isotope": "101Ru", "quadrupole_coupling_size_MHz": 23.2, "highest_NQR_line_MHz": 6.85}}}, "ground_state": {"method": "r²SCAN", "program": "dft", "energy_above_hull_meV_per_atom": 49, "magnetic_order": "none"}, "notes_on_the_results": {"notes": ["At Zr and Ru, a coarser mesh of k-points may change the gradient by up to a quarter, or by 0.04 × 10²¹ V/m² where it is small."]}, "run_times": {"this_property": ["r²SCAN single point with electric field gradients, 2 runs (4 atoms): 13 s (6,000 k-points) and 29 s (15,552 k-points) on 16 vCPUs (AMD EPYC)."]}}